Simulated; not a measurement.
{"material": "amorphous Hf₃₀Sr₂₉Al₂₁Ti₂₀ oxide", "family": "amorphous high-κ oxides", "design": {"base": "Al", "second": "Hf", "second_percent": 30, "third": "Sr", "third_percent": 29, "fourth": "Ti", "fourth_percent": 20, "nitrogen": 0}, "nominal_atomic_percent": {"Al": 8.06, "Hf": 11.52, "O": 61.61, "Sr": 11.13, "Ti": 7.68}, "method": "One cell of this glass, which learned potentials quenched from the melt and DFT then relaxed. One cell's values scatter about the glass's. Springs kept the hot anions from pairing. So fast a quench leaves more disorder than a real glass has, and the composition may really crystallise or unmix. VASP then calculated the cells in r²SCAN+rVV10 at one k-point, without spin. A cell counts as relaxed if no force is over 0.15 eV/Å. A learned potential proposes how the ions follow a strain or a field, and directions in which it slides are pinned. That can leave one cell's modulus a fifth too high. The moduli are Voigt's averages, an upper bound. Neighbours are counted within 1.32 times the cation's usual distance to its three nearest anions, and their means are over the cations. The mean bond length averages each kind of bond's median. The formation energy is from the elements' crystals and molecules, whose runs had their own cutoff and k-meshes, with no correction. The electrons' responses are plain r²SCAN's. The spectrum is of independent electrons on a finer mesh, with the empty bands raised by HSE06's shift. Tauc's line is fitted where α is 30,000 to 200,000 per cm, and no gap is given where it ends well below the cells' lowest transitions. The index is at 633 nm, from ε∞ in a finite field, with that spectrum's dispersion.", "check_against_measurements": {"summary": "Against measurements on dense films and bulk glasses of oxides and oxynitrides, this method's mean error, and its root-mean-square error in a change, were: density 1% low and 5% (45 cases); Young's modulus 18% low and 21% (29 cases); index 1% high and 3% (34 cases); dielectric constant κ 3% low and 37% (76 cases); Tauc gap 13% low and 23% (31 cases, and 1 with no value). Over amorphous materials of all sorts, they were 1% high and 2% for 50 bond lengths, and 1% high and 13% for 53 coordination numbers. No formation energy or thermal conductivity was compared.", "properties": {"density": {"bar": "met", "least_change_taken_as_resolved": "12%"}, "Young's modulus": {"bar": "missed, with an error in a change of 21% (23% among films), against a bar of 11% and 64% for predicting no change", "least_change_taken_as_resolved": "26%"}, "refractive index": {"bar": "missed, with an error in a change of 4.1% among films, against a bar of 3.5% and 19% for predicting no change", "least_change_taken_as_resolved": "7%"}, "dielectric constant κ": {"bar": "missed, with an error in a change of 37% (45% among films), against a bar of 15% and 90% for predicting no change", "least_change_taken_as_resolved": "57%"}, "Tauc gap": {"bar": "missed, with an error in a change of 23%, against a bar of 9% and 39% for predicting no change", "least_change_taken_as_resolved": "26%"}, "mean bond length": {"bar": "missed, with an error in a change of 2.7% among films, against a bar of 2% and 22% for predicting no change", "least_change_taken_as_resolved": "4%"}, "mean coordination number": {"bar": "missed, with an error in a change of 13% (15% among films), against a bar of 10% and 69% for predicting no change", "least_change_taken_as_resolved": "17%"}}}, "atoms_in_the_cell": {"Al": 8, "Hf": 12, "O": 61, "Sr": 11, "Ti": 7}, "density_g_per_cm3": 5.599, "youngs_modulus_gpa": 102.761, "mean_coordination": 5.711, "mean_bond_length_angstrom": 2.172, "formation_energy_ev_per_atom": -3.463, "static_dielectric_constant": 13.845, "refractive_index": 1.914, "tauc_gap_ev": 4.764, "bulk_modulus_gpa": 81.754, "shear_modulus_gpa": 39.814, "electronic_dielectric_constant": 3.554, "hse06_gap_between_levels_at_gamma_ev": 4.668, "failures": [], "structure_from_the_learned_potential": {"cubic_cell_side_angstrom": 11.132, "positions_angstrom": {"Al": [[1.562, 5.713, 9.53], [8.335, 10.426, 8.3], [8.104, 10.408, 5.618], [7.384, 6.231, 2.029], [5.267, 0.012, 1.687], [7.884, 1.393, 2.932], [4.036, 9.752, 10.47], [3.533, 1.843, 2.86]], "Hf": [[1.701, 6.841, 3.91], [5.778, 3.672, 1.773], [0.225, 3.275, 10.194], [7.422, 9.577, 2.911], [0.194, 9.402, 6.37], [11.094, 2.382, 2.767], [9.289, 7.353, 5.117], [7.939, 4.275, 4.753], [10.965, 9.561, 2.608], [1.799, 7.934, 0.931], [10.311, 5.43, 2.544], [8.677, 2.685, 8.331]], "O": [[9.333, 3.452, 10.261], [11.106, 7.267, 1.97], [8.799, 5.395, 1.161], [1.674, 4.714, 10.949], [4.16, 3.523, 3.603], [7.128, 0.27, 1.775], [8.15, 0.169, 4.152], [0.488, 2.259, 4.715], [4.99, 1.776, 1.83], [8.418, 3.05, 6.325], [2.044, 2.45, 2.082], [8.5, 6.142, 3.519], [3.956, 4.123, 0.999], [10.67, 2.318, 8.412], [7.796, 8.793, 4.825], [2.24, 3.096, 6.572], [4.603, 8.775, 9.115], [6.877, 3.051, 0.27], [10.082, 7.829, 6.858], [0.49, 1.404, 11.081], [3.09, 5.545, 8.646], [10.952, 6.314, 4.548], [4.566, 0.265, 8.018], [0.262, 4.954, 8.714], [1.4, 0.036, 6.22], [8.552, 5.722, 6.086], [1.42, 7.291, 10.171], [7.086, 7.929, 1.838], [2.646, 6.289, 1.841], [9.193, 9.716, 1.831], [7.87, 0.977, 8.869], [9.372, 1.763, 2.154], [6.731, 10.975, 6.511], [5.425, 10.578, 0.01], [3.431, 6.195, 4.78], [6.089, 5.387, 3.109], [5.961, 4.571, 5.679], [7.115, 9.105, 8.19], [0.858, 9.76, 0.726], [1.221, 4.832, 3.212], [6.378, 5.488, 0.634], [4.609, 8.929, 6.332], [2.806, 11.038, 10.557], [4.722, 3.178, 8.088], [9.114, 9.815, 9.749], [10.4, 9.097, 4.457], [5.476, 10.019, 3.05], [1.633, 8.187, 5.543], [3.267, 0.126, 2.055], [11.124, 3.87, 1.303], [7.289, 4.06, 8.882], [3.627, 8.472, 0.463], [0.524, 0.327, 2.628], [9.4, 10.491, 6.832], [8.031, 6.395, 9.802], [9.756, 3.852, 3.835], [7.04, 2.858, 3.45], [0.933, 9.24, 8.162], [1.853, 8.64, 2.95], [3.421, 1.202, 4.55], [2.212, 2.724, 9.358]], "Sr": [[3.483, 9.802, 4.346], [2.895, 7.83, 7.566], [6.862, 6.123, 7.664], [10.99, 4.231, 6.217], [9.072, 0.584, 0.11], [7.09, 8.62, 10.591], [4.302, 6.208, 10.965], [1.346, 0.443, 8.732], [5.566, 1.885, 6.175], [10.267, 7.779, 9.264], [5.299, 1.705, 9.962]], "Ti": [[2.155, 4.388, 1.594], [7.858, 4.722, 10.618], [5.45, 9.879, 7.564], [1.748, 0.303, 0.927], [1.915, 1.604, 5.519], [3.072, 3.68, 8.132], [4.765, 5.016, 4.371]]}}, "structure_relaxed_by_dft": {"cubic_cell_side_angstrom": 11.117, "positions_angstrom": {"Al": [[1.649, 5.714, 9.528], [8.43, 10.4, 8.345], [7.964, 10.471, 5.6], [7.359, 6.25, 2.01], [5.297, 0.04, 1.625], [7.893, 1.413, 2.875], [4.03, 9.74, 10.469], [3.53, 1.831, 2.816]], "Hf": [[1.616, 6.843, 3.964], [5.787, 3.68, 1.811], [0.327, 3.265, 10.206], [7.424, 9.58, 2.869], [0.122, 9.361, 6.392], [11.085, 2.407, 2.76], [9.145, 7.361, 5.16], [7.949, 4.283, 4.761], [10.967, 9.561, 2.673], [1.808, 7.941, 0.965], [10.275, 5.447, 2.56], [8.815, 2.671, 8.343]], "O": [[9.447, 3.599, 10.171], [0.022, 7.248, 2.044], [8.802, 5.461, 1.131], [1.729, 4.723, 10.946], [4.165, 3.471, 3.626], [7.162, 0.27, 1.715], [8.159, 0.202, 4.103], [0.463, 2.267, 4.723], [5.027, 1.784, 1.855], [8.607, 3.189, 6.378], [2.041, 2.48, 2.109], [8.452, 6.129, 3.508], [3.95, 4.143, 1.081], [10.796, 2.253, 8.461], [7.72, 8.84, 4.806], [2.344, 2.894, 6.605], [4.593, 8.804, 9.098], [6.98, 3.052, 0.364], [9.989, 7.806, 6.889], [0.524, 1.425, 11.102], [3.189, 5.566, 8.659], [10.834, 6.296, 4.585], [4.403, 0.347, 7.98], [0.423, 4.924, 8.628], [1.361, 11.076, 6.13], [8.242, 5.818, 6.08], [1.447, 7.283, 10.183], [7.071, 7.94, 1.773], [2.633, 6.296, 1.891], [9.217, 9.681, 1.846], [8.013, 0.953, 8.901], [9.377, 1.797, 2.093], [6.487, 11.078, 6.293], [5.412, 10.631, 11.056], [3.361, 6.128, 4.812], [6.036, 5.417, 3.106], [5.905, 4.434, 5.613], [7.042, 9.349, 8.156], [0.818, 9.728, 0.774], [1.187, 4.815, 3.273], [6.368, 5.449, 0.666], [4.525, 8.958, 6.335], [2.724, 10.919, 10.54], [4.791, 3.306, 8.044], [9.123, 9.657, 9.757], [10.345, 9.051, 4.482], [5.471, 10.014, 2.966], [1.562, 8.109, 5.604], [3.278, 0.145, 1.991], [0.022, 3.918, 1.307], [7.257, 3.799, 8.971], [3.649, 8.472, 0.51], [0.529, 0.345, 2.652], [9.302, 10.501, 6.787], [7.841, 6.284, 9.706], [9.736, 3.851, 3.82], [7.055, 2.878, 3.442], [0.877, 9.267, 8.181], [1.839, 8.646, 3.001], [3.383, 1.144, 4.478], [2.344, 2.747, 9.408]], "Sr": [[3.541, 9.753, 4.304], [2.868, 7.873, 7.62], [6.506, 5.655, 7.706], [11.07, 4.222, 6.153], [9.244, 0.424, 0.143], [7.008, 8.575, 10.468], [4.304, 6.209, 11.029], [1.596, 0.49, 8.603], [5.274, 1.961, 6.011], [10.233, 7.624, 9.257], [5.619, 1.751, 9.806]], "Ti": [[2.145, 4.42, 1.639], [7.864, 4.665, 10.64], [5.377, 9.989, 7.5], [1.74, 0.278, 0.917], [1.876, 1.521, 5.452], [3.109, 3.693, 8.136], [4.722, 5.007, 4.35]]}}, "run_times": ["melt and quench on the learned potential PET-MAD-S 1.6 (with VASP's single points, to correct its pressure), 6 runs (96 to 102 atoms): 7,700 to 10,337 s each on 4 vCPUs (AMD EPYC).", "r²SCAN+rVV10 relaxation in VASP, 6 runs (96 to 102 atoms): 389 to 2,246 s each on 16 vCPUs (AMD EPYC, Intel Xeon).", "r²SCAN response to a field in VASP, 4 runs (99 to 102 atoms): 1,329 to 2,145 s each on 16 vCPUs (AMD EPYC, Intel Xeon).", "r²SCAN+rVV10 force constants in VASP, 4 runs (99 to 102 atoms): 882 to 1,309 s each on 16 vCPUs (AMD EPYC, Intel Xeon).", "r²SCAN+rVV10 elastic constants in VASP, 6 runs (96 to 102 atoms): 1,088 to 1,919 s each on 16 vCPUs (AMD EPYC, Intel Xeon).", "HSE06 levels in VASP, 4 runs (99 to 102 atoms): 270 to 361 s each on 16 vCPUs (AMD EPYC).", "r²SCAN optical spectrum in VASP, 4 runs (99 to 102 atoms): 678 to 1,083 s each on 16 vCPUs (AMD EPYC)."]}